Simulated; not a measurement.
{"formula": "MnAl2WO8", "space_group": "Cmmm", "property": "infrared spectrum", "method": {"name": "r²SCAN+U (U = 1.7 eV on Mn and 3 eV on W), from the harmonic vibrations at Γ and the Born charges, with those charges from Berry phases, and with the electronic permittivity in HSE06", "program": "dft", "known_error": "In our tests of r²SCAN on 200 measured infrared and Raman lines of 41 crystals, half of the frequencies were within 1.6% and nine in ten within 7%, soft ones worst, but no intensity was compared with a measurement; none of those tests was on a magnet."}, "notes": ["In our tests HSE06's electronic permittivity was 5% below the measured one in MnO, and 7 to 25% below PBEsol+U's in four oxides.", "By symmetry, the optical modes are 5Ag + 3B1g + 4B2g + 3B3g, seen in Raman spectra alone; 6B1u + 6B2u + 5B3u, seen in infrared spectra alone; and Au, seen in neither.", "Only a few kinds of bond are examined in naming a mode's motion, so it may also stretch others.", "The magnetic order has less symmetry than the atoms, and the modes are averaged over its domains, so any splitting that it causes is left out.", "The lines are at their harmonic, transverse frequencies. Stability away from Γ wasn't calculated. Intensities are areas, averaged over directions and for a mole of the formula as it's written. A relative one has the largest as 100, and is null where symmetry forbids the line. Brackets give the direction of the field that is absorbed. Only the main shares of the kinetic energy are given.", "The values leave out spin–orbit coupling.", "The remaining notes are on the crystal's structure and ground state.", "In our tests on oxides, the gap in r²SCAN with a U missed measured ones by 0.5 eV on average, and was about as often too wide as too narrow.", "r²SCAN+U can choose the wrong magnetic order, or give one to a crystal that really has none."], "structure": {"cell": {"a": 6.216, "b": 6.459, "c": 5.751}, "sites": [["Mn", "2a", 0, 0, 0], ["Al", "4l", 0, 0.5, 0.2413], ["W", "2d", 0, 0, 0.5], ["O", "4g", 0.3021, 0, 0], ["O", "4h", 0.3081, 0, 0.5], ["O", "8n", 0, 0.1958, 0.2522]], "relaxed_in": "r²SCAN+U (U = 1.7 eV on Mn and 3 eV on W)", "starting_structure": "a calculated one from the Alexandria database"}, "values": {"infrared_active_lines": 17, "strongest_line_cm-1": 574, "its_intensity_km_per_mol": 3707, "total_intensity_km_per_mol": 16011, "highest_polar_longitudinal_frequency_cm-1": 892, "lines": [{"frequency_cm-1": 109, "symmetry": "B2u (∥ b)", "relative_intensity": 8, "raman_active": false, "kinetic_energy": "W 43%, Mn 42%, O 15%"}, {"frequency_cm-1": 164, "symmetry": "B1g", "relative_intensity": null, "raman_active": true, "kinetic_energy": "O 100%"}, {"frequency_cm-1": 172, "symmetry": "B1u (∥ c)", "relative_intensity": 41, "raman_active": false, "kinetic_energy": "W 38%, O 35%, Al 23%"}, {"frequency_cm-1": 228, "symmetry": "B3u (∥ a)", "relative_intensity": 6, "raman_active": false, "kinetic_energy": "W 47%, Mn 32%, O 20%"}, {"frequency_cm-1": 277, "symmetry": "B3g", "relative_intensity": null, "raman_active": true, "kinetic_energy": "Al 99%", "motion": "stretches Al–O"}, {"frequency_cm-1": 325, "symmetry": "B2u (∥ b)", "relative_intensity": 46, "raman_active": false, "kinetic_energy": "Al 84%", "motion": "stretches Al–O"}, {"frequency_cm-1": 332, "symmetry": "B2g", "relative_intensity": null, "raman_active": true, "kinetic_energy": "Al 88%"}, {"frequency_cm-1": 336, "symmetry": "B3u (∥ a)", "relative_intensity": 62, "raman_active": false, "kinetic_energy": "O 66%, Al 19%"}, {"frequency_cm-1": 350, "symmetry": "B2u (∥ b)", "relative_intensity": 0, "raman_active": false, "kinetic_energy": "O 99%"}, {"frequency_cm-1": 350, "symmetry": "B2g", "relative_intensity": null, "raman_active": true, "kinetic_energy": "O 100%"}, {"frequency_cm-1": 353, "symmetry": "B1g", "relative_intensity": null, "raman_active": true, "kinetic_energy": "O 100%"}, {"frequency_cm-1": 355, "symmetry": "B1u (∥ c)", "relative_intensity": 39, "raman_active": false, "kinetic_energy": "O 58%, Al 23%"}, {"frequency_cm-1": 357, "symmetry": "Au", "relative_intensity": null, "raman_active": false, "kinetic_energy": "O 100%"}, {"frequency_cm-1": 365, "symmetry": "B2u (∥ b)", "relative_intensity": 16, "raman_active": false, "kinetic_energy": "O 67%, Mn 30%"}, {"frequency_cm-1": 414, "symmetry": "B1u (∥ c)", "relative_intensity": 46, "raman_active": false, "kinetic_energy": "Mn 58%, O 28%", "motion": "stretches Mn–O"}, {"frequency_cm-1": 450, "symmetry": "B2u (∥ b)", "relative_intensity": 0, "raman_active": false, "kinetic_energy": "O 97%", "motion": "stretches Mn–O"}, {"frequency_cm-1": 461, "symmetry": "B2g", "relative_intensity": null, "raman_active": true, "kinetic_energy": "O 99%", "motion": "stretches Al–O"}, {"frequency_cm-1": 474, "symmetry": "B1g", "relative_intensity": null, "raman_active": true, "kinetic_energy": "O 100%"}, {"frequency_cm-1": 480, "symmetry": "B3u (∥ a)", "relative_intensity": 1, "raman_active": false, "kinetic_energy": "Mn 40%, Al 39%, O 18%", "motion": "stretches Mn–O"}, {"frequency_cm-1": 485, "symmetry": "B3g", "relative_intensity": null, "raman_active": true, "kinetic_energy": "O 99%", "motion": "stretches Mn–O"}, {"frequency_cm-1": 523, "symmetry": "Ag", "relative_intensity": null, "raman_active": true, "kinetic_energy": "Al 80%, O 20%", "motion": "stretches Al–O"}, {"frequency_cm-1": 540, "symmetry": "B3u (∥ a)", "relative_intensity": 6, "raman_active": false, "kinetic_energy": "O 74%, Al 21%", "motion": "stretches Al–O"}, {"frequency_cm-1": 547, "symmetry": "B1u (∥ c)", "relative_intensity": 0, "raman_active": false, "kinetic_energy": "O 77%, Al 17%", "motion": "stretches Al–O"}, {"frequency_cm-1": 574, "symmetry": "B3u (∥ a)", "relative_intensity": 100, "raman_active": false, "kinetic_energy": "O 93%", "motion": "stretches Al–O"}, {"frequency_cm-1": 588, "symmetry": "B2g", "relative_intensity": null, "raman_active": true, "kinetic_energy": "O 89%", "motion": "stretches Al–O"}, {"frequency_cm-1": 590, "symmetry": "B1u (∥ c)", "relative_intensity": 39, "raman_active": false, "kinetic_energy": "O 81%, Al 17%", "motion": "stretches Al–O"}, {"frequency_cm-1": 592, "symmetry": "Ag", "relative_intensity": null, "raman_active": true, "kinetic_energy": "O 92%", "motion": "stretches Mn–O"}, {"frequency_cm-1": 649, "symmetry": "B2u (∥ b)", "relative_intensity": 17, "raman_active": false, "kinetic_energy": "O 82%"}, {"frequency_cm-1": 668, "symmetry": "B3g", "relative_intensity": null, "raman_active": true, "kinetic_energy": "O 100%"}, {"frequency_cm-1": 724, "symmetry": "B1u (∥ c)", "relative_intensity": 5, "raman_active": false, "kinetic_energy": "O 91%", "motion": "stretches Al–O"}, {"frequency_cm-1": 754, "symmetry": "Ag", "relative_intensity": null, "raman_active": true, "kinetic_energy": "O 91%"}, {"frequency_cm-1": 757, "symmetry": "Ag", "relative_intensity": null, "raman_active": true, "kinetic_energy": "O 97%", "motion": "stretches Al–O and Mn–O"}, {"frequency_cm-1": 895, "symmetry": "Ag", "relative_intensity": null, "raman_active": true, "kinetic_energy": "O 100%", "motion": "stretches Al–O"}]}, "ground_state": {"method": "r²SCAN+U", "program": "dft", "energy_above_hull_meV_per_atom": 35, "magnetic_order": "antiferromagnetic"}, "notes_on_the_results": {"notes": ["The Born charges, as means over directions and each element's atoms, are 4.09 for Mn, 3.85 for Al, 7.60 for W and −2.42 for O. A line's dipole needn't follow from the mean Born charges, since their principal values run from 1.80 to 5.98 for Mn, from 3.02 to 4.40 for Al, from 4.73 to 10.75 for W and from −4.31 to −1.04 for O."]}, "run_times": {"this_property": ["r²SCAN+U finite-difference Γ-point phonons with their ground state (24 atoms, 120 k-points, spin-polarised): 16 min on 16 vCPUs (Intel Xeon).", "r²SCAN+U single point with Berry-phase polarisation, 22 runs (24 atoms, 225 k-points, spin-polarised): 29 s to 2.0 min each on 16 vCPUs, summing to 26 min.", "HSE06 single point (24 atoms, 32 k-points, spin-polarised): 73 s on 16 vCPUs (Intel Xeon).", "HSE06 DFPT permittivity and Born charges with their ground state (24 atoms, 32 k-points, spin-polarised): 32 min on 32 vCPUs (Intel Xeon).", "Together these used 29 vCPU-hours."]}}